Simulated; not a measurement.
{"material": "amorphous Al₁O₁.₂₉N₀.₁₄ on 3C-SiC", "family": "amorphous insulators on silicon, germanium and other cubic channels", "design": {"channel": "3C-SiC", "host": "Al", "guest": null, "share": 0.2, "nitrogen": 0.1}, "what": "one periodic stack of amorphous Al₁O₁.₂₉N₀.₁₄ and 3C-SiC(001), with two interfaces", "formula": "Al42C60N8O71Si70", "method": "A stack is periodic, with two abrupt interfaces on 3C-SiC(001), and has no native oxide, interlayer, hydrogen or fixed charge. Both of the channel's faces end in Si. The insulator has just enough extra anions to take the electrons of the faces' cut bonds. The insulator was melted and quenched between the faces by the learned potential PET-MAD, with every mass set to 25 u, under restraints that keep the channel whole, its back bonds free of anions, the anions apart and the film unpolarised. Then r²SCAN relaxed it for up to about eight steps at one k-point, with the channel's inner planes held, and lined up the two sides by the potentials at their atoms. The insulator's edges are medians over 6 cells of the glass alone, which PET-MAD quenched and r²SCAN relaxed. They are from PBE0 with 1/ε∞ of exact exchange, in one snapshot of PET-MAD's zero-point and 300 K vibrations. The channel's edges are HSE06's at r²SCAN's lattice, with the valence edge raised as spin–orbit coupling raises r²SCAN's. The code is our DFT code, but for the channel's lattice and spin–orbit shift and the glass's ε∞, which are VASP's.", "check_against_measurements": {"summary": "This method failed its check, against internal photoemission from one group on 12 channels and photoemission from seven groups on silicon. Between channels, a change in the insulator's conduction edge over the channel's valence edge was 0.68 eV off (root mean square), where 0.5 was allowed and predicting no change gives 0.70. A change of insulator was 0.69 eV off for electrons, against 0.64, and 0.87 for holes, against 0.92. Without silica, both were about twice as far off as predicting no change. Against internal photoemission, the conduction edges of insulators other than silica lay 0.5 eV too low on silicon, on average, and 0.5 eV too high on germanium. Barriers for holes were 0.7 eV too high on average, and Al₂O₃'s and HfO₂'s on silicon 0.9 to 2.3 eV too high. Nine of the alloy channels weren't compared, SiGe among them. The channel's gap, which the barrier for electrons subtracts, is unchecked, as are the density, the permittivity and the bonds.", "properties": {}}, "caveats": ["The potential feels no long-range field, and it sets where the ions near the interface end up, and so the interface's dipole. Melting eight pairs again in r²SCAN moved their mean barriers by up to 0.7 eV, and the standard errors leave that out.", "A stack has a gap if r²SCAN gives it over 0.3 eV at its one k-point. The others are averaged in, and the mean is unsound if they are the majority.", "By our own rule, a cell is partly crystallised if its cations' strongest Bragg peak is over half a perfect crystal's. Glassy ones have 0.15 to 0.4 of it, and some lie between.", "The hybrid's gaps of these glasses can miss those of real films by about 2 eV either way. Silica's is 9.9 eV against a measured 8.9 (Afanas'ev and Stesmans, 2000)."], "this_stack": {"electron_barrier_ev": 2.553, "hole_barrier_ev": 1.705, "r2scan_gap_at_one_k_point_ev": 1.603}, "mean_of_all_stacks": {"electron_barrier_ev": 2.34, "hole_barrier_ev": 1.918, "percent_with_a_gap": 100.0}, "partly_crystallised": false, "strongest_bragg_peak_of_the_cations": 0.273, "mean_atom_of_the_channel_faces": {"bonds_to_insulator_anions": 2.05, "bonds_to_insulator_cations": 0.0, "bonds_along_the_face": 0.0, "share_with_under_four_bonds": 0.0}, "largest_force_left_ev_angstrom": 0.093, "quench_ps": 14.4, "structure_from_learned_potential": {"lattice_angstrom": [[8.708, 4.354, 0.0], [-4.354, 8.708, 0.0], [0.0, 0.0, 29.154]], "sites_fractional": [["Si", 0.0179, 0.0178, 0.4577], ["Si", 0.3209, 0.1066, 0.4437], ["Si", 0.2184, 0.4012, 0.4443], ["Si", 0.4971, 0.496, 0.4465], ["Si", 0.3901, 0.7964, 0.4471], ["Si", 0.6744, 0.8981, 0.4498], ["Si", 0.5934, 0.1972, 0.4447], ["Si", 0.886, 0.3133, 0.4546], ["Si", 0.7985, 0.6011, 0.4464], ["Si", 0.106, 0.7025, 0.4479], ["C", 0.2561, 0.2503, 0.4075], ["C", 0.3518, 0.9481, 0.4094], ["C", 0.449, 0.6485, 0.4108], ["C", 0.5522, 0.3514, 0.4086], ["C", 0.6444, 0.0458, 0.4098], ["C", 0.7455, 0.7526, 0.4129], ["C", 0.8507, 0.4531, 0.4113], ["C", 0.948, 0.1544, 0.4173], ["C", 0.047, 0.8576, 0.4157], ["C", 0.1517, 0.5527, 0.4106], ["Si", 0.0988, 0.2006, 0.3747], ["Si", 0.1982, 0.9023, 0.374], ["Si", 0.3006, 0.6005, 0.3725], ["Si", 0.4033, 0.3012, 0.3714], ["Si", 0.4992, 0.9982, 0.3718], ["Si", 0.5984, 0.6995, 0.3732], ["Si", 0.7013, 0.4006, 0.3727], ["Si", 0.8005, 0.0988, 0.3757], ["Si", 0.8988, 0.804, 0.3752], ["Si", 0.0013, 0.5002, 0.3734], ["C", 0.15, 0.05, 0.336], ["C", 0.45, 0.15, 0.336], ["C", 0.35, 0.45, 0.336], ["C", 0.65, 0.55, 0.336], ["C", 0.55, 0.85, 0.336], ["C", 0.85, 0.95, 0.336], ["C", 0.75, 0.25, 0.336], ["C", 0.05, 0.35, 0.336], ["C", 0.95, 0.65, 0.336], ["C", 0.25, 0.75, 0.336], ["Si", 0.0, 0.0, 0.2987], ["Si", 0.3, 0.1, 0.2987], ["Si", 0.2, 0.4, 0.2987], ["Si", 0.5, 0.5, 0.2987], ["Si", 0.4, 0.8, 0.2987], ["Si", 0.7, 0.9, 0.2987], ["Si", 0.6, 0.2, 0.2987], ["Si", 0.9, 0.3, 0.2987], ["Si", 0.8, 0.6, 0.2987], ["Si", 0.1, 0.7, 0.2987], ["C", 0.25, 0.25, 0.2614], ["C", 0.35, 0.95, 0.2614], ["C", 0.45, 0.65, 0.2614], ["C", 0.55, 0.35, 0.2614], ["C", 0.65, 0.05, 0.2614], ["C", 0.75, 0.75, 0.2614], ["C", 0.85, 0.45, 0.2614], ["C", 0.95, 0.15, 0.2614], ["C", 0.05, 0.85, 0.2614], ["C", 0.15, 0.55, 0.2614], ["Si", 0.1, 0.2, 0.224], ["Si", 0.2, 0.9, 0.224], ["Si", 0.3, 0.6, 0.224], ["Si", 0.4, 0.3, 0.224], ["Si", 0.5, 1.0, 0.224], ["Si", 0.6, 0.7, 0.224], ["Si", 0.7, 0.4, 0.224], ["Si", 0.8, 0.1, 0.224], ["Si", 0.9, 0.8, 0.224], ["Si", 1.0, 0.5, 0.224], ["C", 0.15, 0.05, 0.1867], ["C", 0.45, 0.15, 0.1867], ["C", 0.35, 0.45, 0.1867], ["C", 0.65, 0.55, 0.1867], ["C", 0.55, 0.85, 0.1867], ["C", 0.85, 0.95, 0.1867], ["C", 0.75, 0.25, 0.1867], ["C", 0.05, 0.35, 0.1867], ["C", 0.95, 0.65, 0.1867], ["C", 0.25, 0.75, 0.1867], ["Si", 0.0, 0.0, 0.1493], ["Si", 0.3, 0.1, 0.1493], ["Si", 0.2, 0.4, 0.1493], ["Si", 0.5, 0.5, 0.1493], ["Si", 0.4, 0.8, 0.1493], ["Si", 0.7, 0.9, 0.1493], ["Si", 0.6, 0.2, 0.1493], ["Si", 0.9, 0.3, 0.1493], ["Si", 0.8, 0.6, 0.1493], ["Si", 0.1, 0.7, 0.1493], ["C", 0.25, 0.25, 0.112], ["C", 0.35, 0.95, 0.112], ["C", 0.45, 0.65, 0.112], ["C", 0.55, 0.35, 0.112], ["C", 0.65, 0.05, 0.112], ["C", 0.75, 0.75, 0.112], ["C", 0.85, 0.45, 0.112], ["C", 0.95, 0.15, 0.112], ["C", 0.05, 0.85, 0.112], ["C", 0.15, 0.55, 0.112], ["Si", 0.0992, 0.202, 0.0768], ["Si", 0.1979, 0.9002, 0.0762], ["Si", 0.296, 0.6007, 0.0732], ["Si", 0.4031, 0.3013, 0.0735], ["Si", 0.502, 0.9998, 0.0756], ["Si", 0.5988, 0.6959, 0.0748], ["Si", 0.6963, 0.3975, 0.0733], ["Si", 0.7986, 0.0999, 0.0764], ["Si", 0.9022, 0.7986, 0.0746], ["Si", 0.0022, 0.5031, 0.0736], ["C", 0.1479, 0.0525, 0.0407], ["C", 0.4567, 0.1505, 0.0359], ["C", 0.3471, 0.4485, 0.0331], ["C", 0.6432, 0.546, 0.0336], ["C", 0.5496, 0.8471, 0.0394], ["C", 0.8469, 0.9509, 0.0404], ["C", 0.749, 0.2445, 0.0378], ["C", 0.0494, 0.3478, 0.0389], ["C", 0.9557, 0.6523, 0.0333], ["C", 0.244, 0.7547, 0.0365], ["Si", 0.9901, 0.0191, 0.0054], ["Si", 0.3007, 0.0925, 0.0061], ["Si", 0.1956, 0.378, 0.9997], ["Si", 0.4857, 0.5182, 0.9938], ["Si", 0.3962, 0.812, 0.0042], ["Si", 0.7046, 0.8845, 0.0035], ["Si", 0.6182, 0.1718, 0.997], ["Si", 0.8969, 0.3036, 0.0027], ["Si", 0.8017, 0.5962, 0.9996], ["Si", 0.0946, 0.7374, 0.9931], ["Al", 0.0199, 0.7957, 0.6289], ["Al", 0.329, 0.4142, 0.7622], ["O", 0.8574, 0.0972, 0.709], ["N", 0.4917, 0.4141, 0.6462], ["O", 0.5316, 0.8407, 0.475], ["O", 0.377, 0.8254, 0.9005], ["O", 0.1353, 0.6832, 0.7359], ["O", 0.2248, 0.2551, 0.5356], ["O", 0.4701, 0.4634, 0.9401], ["O", 0.1516, 0.068, 0.5989], ["O", 0.2852, 0.8807, 0.747], ["Al", 0.2001, 0.1791, 0.9102], ["O", 0.7517, 0.0781, 0.7975], ["Al", 0.7702, 0.7816, 0.7019], ["O", 0.8472, 0.446, 0.9767], ["O", 0.9315, 0.4645, 0.7221], ["Al", 0.7797, 0.5179, 0.7491], ["O", 0.7807, 0.947, 0.488], ["O", 0.9407, 0.5695, 0.8969], ["O", 0.2687, 0.5622, 0.8804], ["O", 0.3788, 0.0277, 0.8239], ["O", 0.4097, 0.9454, 0.6306], ["Al", 0.4023, 0.2982, 0.524], ["O", 0.8571, 0.3392, 0.8369], ["O", 0.1604, 0.0092, 0.8996], ["Al", 0.2455, 0.0113, 0.6472], ["O", 0.8981, 0.8532, 0.7373], ["Al", 0.7323, 0.7588, 0.5914], ["Al", 0.0889, 0.8581, 0.7309], ["N", 0.0642, 0.5093, 0.8168], ["Al", 0.5648, 0.6448, 0.812], ["Al", 0.2693, 0.7698, 0.5436], ["Al", 0.5031, 0.8098, 0.6578], ["O", 0.877, 0.4005, 0.5058], ["O", 0.3355, 0.6334, 0.5794], ["Al", 0.0562, 0.3216, 0.8186], ["O", 0.4413, 0.3145, 0.7281], ["O", 0.2524, 0.1817, 0.6668], ["Al", 0.5933, 0.3325, 0.6967], ["Al", 0.1026, 0.4887, 0.8986], ["N", 0.3593, 0.4401, 0.4781], ["N", 0.3796, 0.589, 0.7844], ["O", 0.4747, 0.1791, 0.5719], ["O", 0.2633, 0.2967, 0.8033], ["O", 0.3933, 0.6993, 0.6834], ["O", 0.7348, 0.3287, 0.5787], ["Al", 0.0548, 0.3601, 0.5308], ["O", 0.7446, 0.5719, 0.8051], ["O", 0.6234, 0.2647, 0.9524], ["O", 0.1446, 0.4591, 0.957], ["O", 0.026, 0.8851, 0.9763], ["Al", 0.852, 0.2453, 0.6141], ["O", 0.0708, 0.6215, 0.6474], ["Al", 0.8247, 0.9838, 0.5477], ["O", 0.1137, 0.9003, 0.67], ["Al", 0.2176, 0.6136, 0.8238], ["Al", 0.5208, 0.3112, 0.9065], ["O", 0.2204, 0.4009, 0.6217], ["O", 0.9768, 0.2789, 0.6595], ["O", 0.6548, 0.5407, 0.4759], ["Al", 0.0805, 0.5448, 0.7028], ["O", 0.8886, 0.8223, 0.564], ["O", 0.5522, 0.6136, 0.8694], ["O", 0.9491, 0.6602, 0.4775], ["Al", 0.7138, 0.4473, 0.5339], ["O", 0.6084, 0.9885, 0.876], ["O", 0.1843, 0.0568, 0.4733], ["O", 0.7304, 0.2438, 0.4728], ["O", 0.4423, 0.6777, 0.9725], ["N", 0.384, 0.1842, 0.8964], ["N", 0.6764, 0.2168, 0.6559], ["O", 0.9971, 0.2714, 0.5777], ["O", 0.9487, 0.1599, 0.976], ["O", 0.3496, 0.9551, 0.9775], ["O", 0.1169, 0.7608, 0.5768], ["O", 0.0758, 0.3477, 0.4697], ["Al", 0.3277, 0.3494, 0.6721], ["O", 0.5251, 0.4348, 0.5524], ["Al", 0.4188, 0.6386, 0.9061], ["Al", 0.3249, 0.7063, 0.7368], ["O", 0.6557, 0.0195, 0.9754], ["Al", 0.1227, 0.2434, 0.6224], ["Al", 0.8872, 0.5226, 0.8427], ["O", 0.2206, 0.4369, 0.7132], ["Al", 0.4771, 0.9978, 0.5739], ["N", 0.2471, 0.7469, 0.4809], ["Al", 0.7471, 0.0482, 0.6629], ["Al", 0.5772, 0.2889, 0.6065], ["Al", 0.4354, 0.9937, 0.8866], ["Al", 0.9515, 0.6637, 0.5413], ["O", 0.6947, 0.6261, 0.7135], ["O", 0.6442, 0.9048, 0.6826], ["O", 0.1039, 0.3019, 0.8808], ["Al", 0.9088, 0.041, 0.7641], ["O", 0.7163, 0.3398, 0.7471], ["O", 0.5799, 0.696, 0.6162], ["O", 0.2396, 0.2216, 0.9739], ["O", 0.0753, 0.5299, 0.5501], ["O", 0.8432, 0.7807, 0.6449], ["O", 0.3251, 0.9438, 0.544], ["Al", 0.9143, 0.2759, 0.7166], ["Al", 0.1739, 0.5648, 0.6004], ["Al", 0.1921, 0.8342, 0.8985], ["O", 0.838, 0.0611, 0.6064], ["O", 0.0742, 0.979, 0.7793], ["Al", 0.2369, 0.9356, 0.8018], ["O", 0.6432, 0.9208, 0.5696], ["N", 0.4535, 0.1606, 0.4782], ["Al", 0.7219, 0.2629, 0.808], ["O", 0.9932, 0.0375, 0.5162], ["O", 0.7494, 0.7435, 0.9752], ["O", 0.5624, 0.2881, 0.8394], ["O", 0.595, 0.8104, 0.7913], ["O", 0.1595, 0.7126, 0.9428], ["Al", 0.6395, 0.952, 0.8207], ["Al", 0.4811, 0.5486, 0.6023], ["Al", 0.3917, 0.2093, 0.8332], ["O", 0.984, 0.2224, 0.7704], ["O", 0.188, 0.7939, 0.8374], ["O", 0.78, 0.6047, 0.5575], ["Al", 0.1763, 0.0738, 0.5389]]}, "structure_after_r2scan": {"lattice_angstrom": [[8.708, 4.354, 0.0], [-4.354, 8.708, 0.0], [0.0, 0.0, 29.154]], "sites_fractional": [["Si", 0.013, 0.0154, 0.458], ["Si", 0.3199, 0.1051, 0.4436], ["Si", 0.2211, 0.4006, 0.4441], ["Si", 0.4987, 0.496, 0.4464], ["Si", 0.3926, 0.797, 0.4473], ["Si", 0.6787, 0.8998, 0.4484], ["Si", 0.5937, 0.197, 0.4441], ["Si", 0.8883, 0.3127, 0.4535], ["Si", 0.8001, 0.5999, 0.4458], ["Si", 0.108, 0.701, 0.4475], ["C", 0.2568, 0.2494, 0.4073], ["C", 0.3524, 0.9476, 0.4092], ["C", 0.4504, 0.6487, 0.4108], ["C", 0.5528, 0.3518, 0.4082], ["C", 0.6448, 0.0464, 0.4089], ["C", 0.7471, 0.7518, 0.4125], ["C", 0.852, 0.4528, 0.4106], ["C", 0.9487, 0.1537, 0.417], ["C", 0.0471, 0.8562, 0.4157], ["C", 0.153, 0.5519, 0.4102], ["Si", 0.0994, 0.2003, 0.3749], ["Si", 0.1982, 0.9022, 0.3743], ["Si", 0.3016, 0.6006, 0.3728], ["Si", 0.4036, 0.3011, 0.3715], ["Si", 0.4993, 0.9982, 0.3718], ["Si", 0.5992, 0.6997, 0.3734], ["Si", 0.702, 0.4006, 0.3727], ["Si", 0.8011, 0.0992, 0.3755], ["Si", 0.8998, 0.8033, 0.3752], ["Si", 0.0022, 0.5, 0.3733], ["C", 0.15, 0.05, 0.336], ["C", 0.45, 0.15, 0.336], ["C", 0.35, 0.45, 0.336], ["C", 0.65, 0.55, 0.336], ["C", 0.55, 0.85, 0.336], ["C", 0.85, 0.95, 0.336], ["C", 0.75, 0.25, 0.336], ["C", 0.05, 0.35, 0.336], ["C", 0.95, 0.65, 0.336], ["C", 0.25, 0.75, 0.336], ["Si", 0.0, 0.0, 0.2987], ["Si", 0.3, 0.1, 0.2987], ["Si", 0.2, 0.4, 0.2987], ["Si", 0.5, 0.5, 0.2987], ["Si", 0.4, 0.8, 0.2987], ["Si", 0.7, 0.9, 0.2987], ["Si", 0.6, 0.2, 0.2987], ["Si", 0.9, 0.3, 0.2987], ["Si", 0.8, 0.6, 0.2987], ["Si", 0.1, 0.7, 0.2987], ["C", 0.25, 0.25, 0.2614], ["C", 0.35, 0.95, 0.2614], ["C", 0.45, 0.65, 0.2614], ["C", 0.55, 0.35, 0.2614], ["C", 0.65, 0.05, 0.2614], ["C", 0.75, 0.75, 0.2614], ["C", 0.85, 0.45, 0.2614], ["C", 0.95, 0.15, 0.2614], ["C", 0.05, 0.85, 0.2614], ["C", 0.15, 0.55, 0.2614], ["Si", 0.1, 0.2, 0.224], ["Si", 0.2, 0.9, 0.224], ["Si", 0.3, 0.6, 0.224], ["Si", 0.4, 0.3, 0.224], ["Si", 0.5, 1.0, 0.224], ["Si", 0.6, 0.7, 0.224], ["Si", 0.7, 0.4, 0.224], ["Si", 0.8, 0.1, 0.224], ["Si", 0.9, 0.8, 0.224], ["Si", 1.0, 0.5, 0.224], ["C", 0.15, 0.05, 0.1867], ["C", 0.45, 0.15, 0.1867], ["C", 0.35, 0.45, 0.1867], ["C", 0.65, 0.55, 0.1867], ["C", 0.55, 0.85, 0.1867], ["C", 0.85, 0.95, 0.1867], ["C", 0.75, 0.25, 0.1867], ["C", 0.05, 0.35, 0.1867], ["C", 0.95, 0.65, 0.1867], ["C", 0.25, 0.75, 0.1867], ["Si", 0.0, 0.0, 0.1493], ["Si", 0.3, 0.1, 0.1493], ["Si", 0.2, 0.4, 0.1493], ["Si", 0.5, 0.5, 0.1493], ["Si", 0.4, 0.8, 0.1493], ["Si", 0.7, 0.9, 0.1493], ["Si", 0.6, 0.2, 0.1493], ["Si", 0.9, 0.3, 0.1493], ["Si", 0.8, 0.6, 0.1493], ["Si", 0.1, 0.7, 0.1493], ["C", 0.25, 0.25, 0.112], ["C", 0.35, 0.95, 0.112], ["C", 0.45, 0.65, 0.112], ["C", 0.55, 0.35, 0.112], ["C", 0.65, 0.05, 0.112], ["C", 0.75, 0.75, 0.112], ["C", 0.85, 0.45, 0.112], ["C", 0.95, 0.15, 0.112], ["C", 0.05, 0.85, 0.112], ["C", 0.15, 0.55, 0.112], ["Si", 0.0995, 0.2015, 0.0765], ["Si", 0.1979, 0.9, 0.0759], ["Si", 0.2962, 0.6002, 0.0731], ["Si", 0.4031, 0.3007, 0.0734], ["Si", 0.5024, 0.9996, 0.0753], ["Si", 0.5989, 0.6956, 0.0747], ["Si", 0.697, 0.3973, 0.0732], ["Si", 0.7988, 0.0995, 0.0762], ["Si", 0.9027, 0.7988, 0.0743], ["Si", 0.0027, 0.5023, 0.0732], ["C", 0.1484, 0.052, 0.0404], ["C", 0.457, 0.1504, 0.0357], ["C", 0.3471, 0.4475, 0.0332], ["C", 0.6438, 0.5457, 0.0338], ["C", 0.5501, 0.8465, 0.0394], ["C", 0.8473, 0.9507, 0.0403], ["C", 0.7498, 0.2444, 0.038], ["C", 0.0504, 0.347, 0.0385], ["C", 0.9566, 0.6524, 0.0333], ["C", 0.2448, 0.7542, 0.0366], ["Si", 0.9905, 0.018, 0.0052], ["Si", 0.3015, 0.0913, 0.006], ["Si", 0.1962, 0.3776, 0.9991], ["Si", 0.4869, 0.516, 0.9946], ["Si", 0.3972, 0.8103, 0.0043], ["Si", 0.7047, 0.8846, 0.0036], ["Si", 0.6198, 0.172, 0.997], ["Si", 0.8973, 0.3027, 0.0025], ["Si", 0.8023, 0.5963, 0.9996], ["Si", 0.0966, 0.7371, 0.993], ["Al", 0.038, 0.7839, 0.6319], ["Al", 0.3456, 0.4071, 0.762], ["O", 0.866, 0.0904, 0.7089], ["N", 0.5022, 0.408, 0.6448], ["O", 0.5365, 0.8423, 0.474], ["O", 0.3889, 0.8197, 0.9004], ["O", 0.1524, 0.6762, 0.7375], ["O", 0.2282, 0.2501, 0.5343], ["O", 0.4744, 0.4596, 0.9411], ["O", 0.1607, 0.0637, 0.5992], ["O", 0.2978, 0.8767, 0.7483], ["Al", 0.2115, 0.1754, 0.9094], ["O", 0.7649, 0.0694, 0.7975], ["Al", 0.7878, 0.771, 0.6976], ["O", 0.848, 0.4462, 0.9773], ["O", 0.9474, 0.4577, 0.723], ["Al", 0.793, 0.5111, 0.7482], ["O", 0.7907, 0.956, 0.4841], ["O", 0.9444, 0.5613, 0.8965], ["O", 0.2764, 0.5582, 0.8808], ["O", 0.3877, 0.022, 0.8245], ["O", 0.4193, 0.9399, 0.6299], ["Al", 0.4053, 0.2935, 0.5234], ["O", 0.8683, 0.3317, 0.8352], ["O", 0.1759, 0.0049, 0.8981], ["Al", 0.2569, 0.0073, 0.6471], ["O", 0.9145, 0.8428, 0.7332], ["Al", 0.7396, 0.7503, 0.5883], ["Al", 0.1043, 0.8505, 0.7316], ["N", 0.0749, 0.503, 0.818], ["Al", 0.5748, 0.6351, 0.8133], ["Al", 0.2682, 0.765, 0.5438], ["Al", 0.5147, 0.805, 0.6565], ["O", 0.8831, 0.3944, 0.5054], ["O", 0.3383, 0.6287, 0.5793], ["Al", 0.0671, 0.3149, 0.8177], ["O", 0.4571, 0.3084, 0.7274], ["O", 0.2616, 0.1758, 0.6674], ["Al", 0.6055, 0.3265, 0.6946], ["Al", 0.1083, 0.4839, 0.8972], ["N", 0.3619, 0.439, 0.4778], ["N", 0.3931, 0.5822, 0.7851], ["O", 0.4753, 0.173, 0.5713], ["O", 0.2763, 0.2908, 0.8026], ["O", 0.4101, 0.6963, 0.6848], ["O", 0.7379, 0.3026, 0.5737], ["Al", 0.0603, 0.3534, 0.5301], ["O", 0.753, 0.5622, 0.8042], ["O", 0.6311, 0.2628, 0.9519], ["O", 0.1469, 0.457, 0.956], ["O", 0.0276, 0.8845, 0.9759], ["Al", 0.8576, 0.2346, 0.6126], ["O", 0.0889, 0.6128, 0.6493], ["Al", 0.8287, 0.9785, 0.5462], ["O", 0.1306, 0.8925, 0.6707], ["Al", 0.2285, 0.6071, 0.8236], ["Al", 0.5293, 0.311, 0.9064], ["O", 0.23, 0.3914, 0.6212], ["O", 0.9816, 0.2715, 0.6589], ["O", 0.6583, 0.5396, 0.4758], ["Al", 0.097, 0.5378, 0.7048], ["O", 0.8798, 0.8102, 0.554], ["O", 0.5614, 0.5995, 0.8706], ["O", 0.9513, 0.6531, 0.4766], ["Al", 0.7194, 0.4344, 0.5331], ["O", 0.6184, 0.9843, 0.8763], ["O", 0.1834, 0.0541, 0.4727], ["O", 0.7301, 0.2474, 0.4716], ["O", 0.4435, 0.675, 0.9729], ["N", 0.3955, 0.1821, 0.8959], ["N", 0.6865, 0.2102, 0.654], ["O", 0.0042, 0.2666, 0.5776], ["O", 0.9484, 0.1586, 0.976], ["O", 0.3508, 0.9535, 0.9775], ["O", 0.1142, 0.7576, 0.577], ["O", 0.0791, 0.3459, 0.469], ["Al", 0.3398, 0.342, 0.6715], ["O", 0.5307, 0.4278, 0.5517], ["Al", 0.4271, 0.6324, 0.9068], ["Al", 0.3421, 0.7035, 0.7381], ["O", 0.6551, 0.0189, 0.9755], ["Al", 0.1287, 0.2367, 0.6229], ["Al", 0.8957, 0.5147, 0.8421], ["O", 0.2366, 0.4301, 0.7133], ["Al", 0.4816, 0.9921, 0.5726], ["N", 0.2489, 0.7453, 0.4806], ["Al", 0.7587, 0.0423, 0.6622], ["Al", 0.583, 0.2803, 0.6049], ["Al", 0.4451, 0.9897, 0.8866], ["Al", 0.9535, 0.6519, 0.5408], ["O", 0.7126, 0.617, 0.7107], ["O", 0.6605, 0.8948, 0.6799], ["O", 0.1134, 0.2954, 0.8799], ["Al", 0.9211, 0.0342, 0.7631], ["O", 0.7323, 0.3311, 0.7451], ["O", 0.5861, 0.6919, 0.6138], ["O", 0.2418, 0.2196, 0.9732], ["O", 0.0826, 0.5234, 0.5499], ["O", 0.8586, 0.7686, 0.64], ["O", 0.3278, 0.9377, 0.5436], ["Al", 0.9234, 0.2695, 0.7165], ["Al", 0.1809, 0.5533, 0.6004], ["Al", 0.2038, 0.8289, 0.8984], ["O", 0.8492, 0.0486, 0.6059], ["O", 0.0822, 0.9682, 0.7801], ["Al", 0.2462, 0.93, 0.8029], ["O", 0.6476, 0.9176, 0.5674], ["N", 0.4544, 0.1582, 0.4771], ["Al", 0.7332, 0.2546, 0.807], ["O", 0.9969, 0.0353, 0.5169], ["O", 0.7497, 0.7435, 0.9754], ["O", 0.5737, 0.2823, 0.8376], ["O", 0.6072, 0.8015, 0.7939], ["O", 0.1634, 0.7123, 0.9428], ["Al", 0.6564, 0.9432, 0.8221], ["Al", 0.4874, 0.543, 0.6011], ["Al", 0.4039, 0.2031, 0.8326], ["O", 0.9981, 0.2143, 0.7695], ["O", 0.1992, 0.7866, 0.8376], ["O", 0.788, 0.5852, 0.5601], ["Al", 0.1793, 0.0692, 0.5387]]}, "definitions": "The barrier for holes is the channel's valence edge less the insulator's, and that for electrons is the insulator's conduction edge less the channel's. By our own rule, the glass's valence edge passes over one filled level for every 20 anions, which in oxides usually puts it 0.2 to 0.7 eV under the highest, and with nitrogen can put it further. Its conduction edge passes over up to as many empty levels that are spread over fewer than ten atoms.", "run_times": ["r²SCAN and HSE06 on the channel's crystal in our DFT code (8 atoms): 9 s on 16 vCPUs (AMD EPYC).", "melt, quench and vibrations of the glass with PET-MAD, 6 runs (124 atoms): 1,336 to 3,092 s each on 4 vCPUs (AMD EPYC, Intel Xeon).", "r²SCAN relaxation of the glass in our DFT code, 6 runs (124 atoms): 96 to 401 s each on 16 vCPUs (AMD EPYC, Intel Xeon).", "levels of the glass in our DFT code, once with HSE06 and twice with dielectric-dependent PBE0, 6 runs (124 atoms): 102 to 258 s each on 16 vCPUs (AMD EPYC, Intel Xeon).", "melt and quench of the insulator on the channel with PET-MAD, 10 runs (251 atoms): 717 to 2,773 s each on 16 vCPUs (AMD EPYC, Intel Xeon).", "r²SCAN relaxation of the stack in our DFT code, 10 runs (251 atoms): 54 to 214 s each on 16 vCPUs (AMD EPYC, Intel Xeon)."]}